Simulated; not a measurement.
{"property": "migration barrier of a dopant or an impurity", "host": "Ti", "host_structure": "hcp", "guest": "Cu", "defect": "Cu on a site of Ti, paired with a vacancy of Ti", "definition": "The highest point of the lowest path that was found on which the guest can travel without end in at least one direction, counted from the defect's lowest form (a form is a relaxed local minimum). As for diffusion in equilibrium, the path needn't pass through that form, though a guest that starts there has to get out of it first. Only paths on which the vacancy stays within 4.2 Å of the guest's site count, so the path has any way that the vacancy needs round the guest as well as their exchange. It leaves out the energy to form the vacancy.", "method": "Plane-wave PAW DFT in our DFT code, on the host's r²SCAN lattice, with the supercell fixed and all atoms free. Forms were relaxed from many starts and joined by climbing-image elastic bands, in r²SCAN at 420 eV, in 96 sites with 2×2×2 k-points. In all it took 14 relaxations and 17 bands in r²SCAN. r²SCAN's barrier is from single points on the deciding structures, at 520 eV with 4×4×3 k-points. It has no spin polarisation. There is no zero-point, thermal, spin–orbit or added dispersion term.", "known_errors": "r²SCAN missed 10 measured activation energies of solutes in Cu and Al by 0.23 eV on average (at worst 0.56 too low). No other host was checked. The search can miss a lower form or path. A second one, with other random starts and twice the effort, moved 3 of 97 barriers by over 0.1 eV. VASP, on the same structures, came within 0.02 eV of 18 r²SCAN barriers of closed-shell defects in hosts with a gap, on average, and 0.11 at worst.", "migration_barrier_eV": {"r2SCAN": 0.89}, "r2SCAN_barrier_is_for_travel": "within the (0 0 1) plane", "highest_hop_in_which_the_guest_moves": {"top_over_the_lowest_form_eV": {"r2SCAN": 0.89}, "top_over_its_own_lower_end_in_r2SCAN_as_relaxed_eV": 0.83}, "diffusion_by_thermal_vacancies": {"about": "The activation energy is the formation energy, less the binding (positive if they attract), plus the migration barrier, all in r²SCAN.", "r2SCAN_vacancy_formation_eV": 2.34, "r2SCAN_binding_of_the_lowest_pair_eV": 0.06, "r2SCAN_activation_energy_eV": 3.18}, "directions": {"about": "These are r²SCAN's as relaxed, and those by extent count from form A. Directions and planes are in the conventional cell, and stand for their equivalents, which together may span more dimensions than one path does. All but the lowest had a lighter search, and so are upper bounds.", "r2SCAN_barriers_by_extent_of_travel_eV": {"within the (0 0 1) plane": 0.91, "in all three dimensions": 1.09}}, "path": {"about": "Structures and energies here are r²SCAN's as relaxed, before the final single points, and energies count from form A. A letter stands for all of a form's copies by symmetry, and a hop may be taken either way. Up to five of the lowest forms are listed, with those on the path. Other atoms than those named may lie well off their sites.", "forms": {"A": {"r2SCAN_energy_eV": 0.0, "is": "Cu on a site of Ti, with a site of Ti empty 2.9 Å from its own. Nearest to the guest are 11 Ti at 2.79 to 2.95 Å."}, "B": {"r2SCAN_energy_eV": 0.06, "is": "Cu on a site of Ti, with a site of Ti empty 4.1 Å from its own. Nearest to the guest are 12 Ti at 2.78 to 2.97 Å."}, "C": {"r2SCAN_energy_eV": 0.08, "is": "Cu on a site of Ti, with a site of Ti empty 2.9 Å from its own. Nearest to the guest are 11 Ti at 2.79 to 3.04 Å."}}, "hops": [{"hop": 1, "between": ["A", "C"], "largest_moves": "Ti by 2.7 Å", "r2SCAN_energies_along_it_eV": [0.0, 0.07, 0.29, 0.45, 0.37, 0.27, 0.14, 0.08]}, {"hop": 2, "between": ["C", "C"], "largest_moves": "Cu by 3.1 Å", "r2SCAN_energies_along_it_eV": [0.08, 0.17, 0.4, 0.72, 0.91, 0.73, 0.4, 0.16, 0.08], "is_the_highest": true}, {"hop": 3, "between": ["A", "A"], "largest_moves": "Ti by 2.7 Å", "r2SCAN_energies_along_it_eV": [0.0, 0.1, 0.32, 0.38, 0.35, 0.21, 0.09, 0.0]}], "a_sequence_of_hops_that_repeats": [1, 2, 1, 3], "at_the_highest_saddle": "Nearest to the guest are 4 Ti at 2.47 to 2.80 Å and 4 Ti at 3.00 to 3.01 Å."}, "r2SCAN_as_relaxed_by_sites_in_the_supercell_eV": {"96": 0.91}, "structures": {"about": "The cells are the host's r²SCAN ones. The atoms are those within 4.5 Å of the guest, in Å from it, as r²SCAN relaxed them. The saddle needn't lie beside the lowest form.", "space_group": "P6_3/mmc (194)", "conventional_cell_ang": [[2.935, 0.0, 0.0], [-1.468, 2.542, 0.0], [0.0, 0.0, 4.639]], "supercell_ang": [[11.742, 0.0, 0.0], [-5.871, 10.168, 0.0], [0.0, 0.0, 13.918]], "lowest_form": ["Cu 0.00 0.00 0.00", "Ti 0.15 1.60 2.28", "Ti -1.32 -0.93 2.28", "Ti -1.41 -0.85 -2.26", "Ti 0.04 1.65 -2.26", "Ti 1.49 -0.86 -2.21", "Ti 1.40 -2.49 0.11", "Ti 2.86 0.04 0.10", "Ti -1.45 2.47 0.04", "Ti -2.87 0.02 0.04", "Ti -1.40 -2.59 -0.01", "Ti 1.55 2.51 -0.01", "Ti -2.87 1.66 2.36", "Ti -2.91 1.68 -2.31", "Ti 0.06 -3.43 -2.32", "Ti 3.00 1.66 -2.32", "Ti -0.01 -3.46 2.36", "Ti 2.99 1.74 2.36"], "highest_saddle": ["Cu 0.00 0.00 0.00", "Ti -2.14 -1.23 0.00", "Ti 1.06 0.61 2.38", "Ti 1.06 0.61 -2.38", "Ti 2.42 1.40 0.00", "Ti -1.92 0.56 -2.24", "Ti -1.92 0.56 2.24", "Ti -0.48 -1.95 -2.24", "Ti -0.48 -1.95 2.24", "Ti -0.42 -3.69 0.00", "Ti -3.41 1.49 0.00", "Ti -0.48 3.06 -2.24", "Ti -0.48 3.06 2.24", "Ti 2.41 -1.95 -2.24", "Ti 2.41 -1.95 2.24", "Ti 3.89 -1.06 0.00", "Ti 1.03 3.90 0.00", "Ti 2.41 -3.70 0.00", "Ti -2.00 3.94 0.00"]}, "warnings_in_any_run_including_those_set_aside": {"cutoff_below_recommended": "The cutoff of 420 eV is below the recommended 500 eV.", "neb_end_point": "The last end point is at least 0.065 eV higher than another geometry on the same side of the energy maximum, so the barrier from this end point is underestimated."}, "run_times": ["a stretch of the search, which is many r²SCAN relaxations and elastic bands, in our DFT code, 3 runs (95 atoms): 6,420 to 7,220 s each on 16 vCPUs (AMD EPYC, Intel Xeon).", "r²SCAN single point, at the higher cutoff and on the finer mesh, in our DFT code, 5 runs (95 atoms): 260 to 293 s each on 16 vCPUs (AMD EPYC).", "r²SCAN relaxation and single point of a cell without the pair, in our DFT code, 3 runs (95 to 96 atoms): 350 to 453 s each on 16 vCPUs (AMD EPYC)."]}